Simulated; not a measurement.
{"formula": "CdBeTe2", "space_group": "Pmn2_1", "property": "dielectric response", "method": {"name": "r²SCAN perturbation theory for the field, and r²SCAN+rVV10 finite displacements for the vibrations, at 0 K", "program": "dft", "known_error": "In our tests against measurements, in r²SCAN, electronic permittivities of main-group and closed-shell compounds were typically 4% too high (65 crystals), and static ones under 20 were 4% off (85, mostly measured at room temperature)."}, "notes": ["The indices and the reflectance, at normal incidence, hold well below the gap and above the vibrations, and the polarisability is by Clausius and Mossotti's relation. A single permittivity is a mean over directions, and the single index and the reflectance follow from the mean electronic permittivity. The principal indices are listed lowest first, and the birefringence is their spread.", "Tensors have x along a and y in the plane of a and b, and a Born tensor is that of the atom at its site's listed position, with a row for each direction of the field. An element's sites are numbered in the structure's order.", "The listed frequencies are harmonic, at Γ and transverse, with each degenerate set given once. Stability away from Γ wasn't calculated.", "The static permittivity is for a cell that keeps its shape, so it leaves out any part from a piezoelectric strain.", "The values leave out spin–orbit coupling.", "The remaining notes are on the crystal's structure and ground state.", "The gap in r²SCAN+rVV10 is typically 20 to 30% too narrow, by our tests.", "With spin–orbit coupling a gap in r²SCAN+rVV10 is usually too narrow, so it needn't be nearer the real one than the gap without."], "values": {"static_permittivity": 9.82, "electronic_permittivity": 7.35, "ionic_permittivity": 2.47, "refractive_index": 2.71, "principal_refractive_indices": [2.66, 2.691, 2.778], "birefringence": 0.118, "reflectance_below_the_gap": 0.212, "electronic_polarisability_Å3_per_formula_unit": 18.1, "static_permittivity_tensor": [[9.74, 0, 0], [0, 10.2, 0], [0, 0, 9.52]], "electronic_permittivity_tensor": [[7.08, 0, 0], [0, 7.72, 0], [0, 0, 7.24]], "born_charges_e": [{"site": "Cd", "mean": 2.12, "tensor": [[2.0, 0, 0], [0, 2.24, 0.07], [0, -0.13, 2.12]]}, {"site": "Be", "mean": 1.63, "tensor": [[1.69, 0, 0], [0, 1.63, 0.03], [0, 0.25, 1.56]]}, {"site": "Te1", "mean": -1.77, "tensor": [[-1.9, 0, 0], [0, -1.65, 0.08], [0, 0.08, -1.78]]}, {"site": "Te2", "mean": -1.97, "tensor": [[-1.79, 0, 0], [0, -2.23, -0.22], [0, -0.14, -1.89]]}], "infrared_active_frequencies_cm-1": [48, 52, 71, 90, 115, 121, 141, 145, 153, 155, 161, 164, 384, 411, 434, 442, 469], "permittivity_that_each_adds": [0.04, 0.18, 0.09, 0.13, 0.12, 0.02, 0.08, 0.36, 0.0, 0.26, 0.32, 0.02, 0.35, 0.1, 0.26, 0.14, 0.0], "other_optical_frequencies_cm-1": [33, 84, 149, 347], "highest_polar_longitudinal_frequency_cm-1": 470}, "structure": {"cell": {"a": 4.235, "b": 8.678, "c": 6.062}, "sites": [["Cd", "2a", 0, 0.1442, 0], ["Be", "2a", 0, 0.6098, -0.0005], ["Te", "2a", 0, 0.4031, 0.277], ["Te", "2a", 0, 0.8522, 0.2005]], "relaxed_in": "r²SCAN+rVV10", "starting_structure": "a calculated one from the Alexandria database"}, "ground_state": {"method": "r²SCAN+rVV10", "program": "dft", "energy_above_hull_meV_per_atom": 39, "magnetic_order": "none"}, "notes_on_the_results": {"notes": ["Of the 2.47 that the ions add to the mean permittivity, 0.36 comes from the vibration at 145 cm⁻¹ (kinetic energy 53% Te and 47% Cd), 0.35 from that at 384 cm⁻¹ (94% Be) and 0.32 from that at 161 cm⁻¹ (59% Te and 40% Cd). The lowest vibration that adds 0.1 or more is at 52 cm⁻¹ (73% Te and 23% Cd), and adds 0.18. The polar vibrations' mean frequency, weighted by what each adds and taken over inverse squares, is 123 cm⁻¹. That leaves out those under 52 cm⁻¹, which together add only 0.04.", "The lowest optical vibration's kinetic energy is 56% Cd and 44% Te, and the highest one's 99% Be.", "The remaining notes are on the crystal's structure and ground state.", "Another structure of this formula, one built by analogy in space group I-42d, lies 21 meV per atom below the crystal."]}, "run_times": {"this_property": ["r²SCAN+rVV10 finite-difference Γ-point phonons with their ground state (8 atoms, 105 k-points): 2.1 min on 16 vCPUs (Intel Xeon).", "r²SCAN DFPT permittivity and Born charges with their ground state (8 atoms, 105 k-points, 192-point k-mesh for the density and further k-points of its own for the field's response): 61 s on 16 vCPUs (Intel Xeon).", "Together these used 50 vCPU-minutes."]}}